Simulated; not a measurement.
{"property": "core-level binding energies and their shifts (XPS)", "surface": "bare TiN(100)", "species": "InCl3 (indium trichloride), adsorbed whole. 3 of its Cl are each bonded to 1 Ti of the surface.", "series": ["Core levels after adsorption of the compounds MCl3 on bare TiN(100), changing the central atom M", "Core levels after adsorption of InCl3 on the metals, nitrides and oxides that meet in selective deposition, changing the surface"], "slab": "The slab was cut from the bulk crystal, with 4 atomic layers. The lowest 2 are held at the bulk's places. Here its cell has 52 Ti, 52 N, In and 3 Cl in all, on 1.16 nm², which makes 0.86 of the added species per nm².", "definition": "A binding energy is the energy that takes one electron out of that atom's core shell, with the other electrons relaxed and the nuclei held, as in the main line of an X-ray photoelectron spectrum (XPS). It counts from the Fermi level. For a shift from a gas, the clean face's work function is added. A shift is this line less the other, so that a positive one is a higher binding energy. Its initial-state part is the change in the depth of the shell's Kohn–Sham level without a hole, and its final-state part is the rest, which is negative where the hole is better screened. Satellites, multiplets and vibrations are left out.", "method": "Plane-wave PAW DFT in VASP 6.6.1, in r²SCAN, RPBE and PBEsol, all on that one structure, with a cutoff of 450 eV, real-space projectors, Gaussian smearing of 0.15 eV, a Γ-centred 3×3 mesh, and the Coulomb kernel cut off across the vacuum. The PAW files are Ti_sv, N_GW, In_d and Cl_GW. Each energy is the difference of two self-consistent total energies, with and without the hole (ΔSCF). The hole is spherical and has no spin, and the rest of the core is frozen. The runs have no spin. The electron goes to the Fermi level. Our own classical correction, for a charge and its mirror image with the calculated dipole, takes out the repulsion of the hole's periodic images. Charges are Bader's, from critic2, and count the hole's own. They're only a rough guide to a shift, since a hole makes its atom's basin swell, and the border between two atoms of one element moves easily. So a species' gain of Bader electrons overstates what the hole draws from the slab, most of all where its atom is bonded to the surface. A bond here is a distance within about 0.4 Å of the sum of two covalent radii.", "scale": "The calculation gives only differences, so each functional is made to match one measured line of each element, which no shift depends on: In 3d5/2 at 443.9 eV from the Fermi level in indium (as given by the X-Ray Data Booklet); Cl 2p3/2 at 207.39 eV in HCl gas (as given by Beach, 1985); Ti 2p3/2 at 453.8 eV from the Fermi level in titanium (as given by the X-Ray Data Booklet); N 1s at 405.52 eV in NH3 gas (as given by Jana and Herbert, 2023).", "known_errors": "Our lab check was on faces of metals, clean and with atoms or small molecules. r²SCAN missed 19 measured shifts of the substrate's own top atoms by 0.07 eV on average, or 20% of their mean size (RPBE by 0.06 eV and PBEsol by 0.06 eV), and by 0.1 at most, and had the right sign in 15 of the 15 of 0.2 eV or more. It missed 34 binding energies by 0.20 eV on average, or 0.05% (RPBE by 0.26 eV and PBEsol by 0.27 eV), and by 0.7 at most. In a change of those from one species or surface to another it missed by 0.29 eV, or 23% of the changes' mean size. That met our own marks. It had no case like this one, with such a species on this sort of substrate, so these values' errors may be larger. The scale of In and Ti is set in a metallic crystal, and carries over to other materials less well. On such scales r²SCAN's binding energies of gases were off from measurements by -0.1 to +0.1 eV for Sn, -1.2 to -0.3 eV for Ti, -1.1 to -0.3 eV for Cr, +0.3 to +0.4 eV for Fe and +0.2 to +0.9 eV for Co (at most 0.3%), and no other element was tested. A distance between such a line and another element's has that error too, and shifts between like compounds should be surer. On the molecules by which we chose the PAW files, r²SCAN's shifts differed on average from those of all-electron PySCF, whose whole core relaxes, by 0.04 eV for In (2%; 3 molecules; 0.08 eV in the final-state part alone), 0.09 eV for Cl (3%; 7 molecules; 0.03 eV in the final-state part alone), 0.09 eV for Ti (3%; 3 molecules; 0.10 eV in the final-state part alone) and 0.04 eV for N (1%; 8 molecules; 0.02 eV in the final-state part alone). In tests on Al, Cu or Ru, a line moved by 0.02 eV on average and 0.07 at most with the holes twice as far apart, at the same coverage (6 holes, in PBEsol); by 0.01 eV on average and 0.02 at most with a finer k-mesh (6 holes, in PBEsol); by 0.04 eV on average and 0.14 at most with a cutoff of 600 eV and exact projectors (6 holes, in r²SCAN). At the top of a tall species the holes' distance moved one by 0.11 eV. No thicker slab of a metal was tested. No shift of a surface species from a free molecule was checked against measurements, and such a one also has the error of the face's vacuum level. The lines are for this coverage, and include the field of the species in the other cells. In three PBEsol tests outside metals, a quarter of the coverage moved a line by 0.14 to 0.37 eV, or 14 to 27% of the species' change to the vacuum level. A line also depends on its structure: bonds 0.02 Å shorter moved one molecule's Hf 4f by 0.22 eV.", "doubts_on_the_structure": ["It counts as whole, but has 2 In–Cl bonds stretched by over 18%, and so has gone part of the way to a reaction."], "substrate": {"about": "Its own lines are of a hole in a supercell of 128 atoms of the bulk crystal, at the slab's calculated lattice. The scales' crystals have lattices of their own, so even a pure metal's line can differ a little from the one that sets its scale.", "binding_energy_eV": {"Ti 2p3/2": {"r²SCAN": 454.73, "RPBE": 454.75, "PBEsol": 454.76}, "N 1s": {"r²SCAN": 397.22, "RPBE": 397.22, "PBEsol": 397.43}}, "clean_face's_work_function_eV": {"r²SCAN": 2.71, "RPBE": 2.63, "PBEsol": 2.91}, "work_function_with_the_species_in_r²SCAN_eV": 4.07}, "lines": [{"line": "In 3d5/2", "atom": "In1", "which_is": "In in InCl3, bonded to 3 Cl", "atoms_like_it_with_itself": 1, "bond_lengths_ang": {"Cl": [2.7, 2.82, 2.82]}, "height_over_the_clean_face's_outermost_heavy_atom_ang": 4.1, "doubt": "The hole draws much of an electron from the slab, although it lies over 4 Å above the surface. That state may be weak in a spectrum, whose main line would then lie higher.", "binding_energy_eV": {"r²SCAN": 445.22, "RPBE": 445.08, "PBEsol": 445.03}, "shifts": [{"from": "free InCl3's In bonded to 3 Cl", "eV": {"r²SCAN": -5.36, "RPBE": -5.34, "PBEsol": -5.22}, "initial-state_part_in_r²SCAN_eV": -3.59, "final-state_part_in_r²SCAN_eV": -1.77}], "in_r²SCAN": {"bader_charge_without_and_with_the_hole_e": [0.72, 1.0], "species'_gain_of_bader_electrons_with_the_hole": 0.66, "correction_for_the_hole's_images_already_included_eV": -0.05}}, {"line": "Cl 2p3/2", "atom": "Cl2", "which_is": "Cl in InCl3, bonded to In, and to Ti of the surface", "atoms_like_it_with_itself": 3, "bond_lengths_ang": {"In": [2.82], "surface Ti": [2.45]}, "height_over_the_clean_face's_outermost_heavy_atom_ang": 2.4, "binding_energy_eV": {"r²SCAN": 198.49, "RPBE": 198.45, "PBEsol": 198.43}, "shifts": [{"from": "free InCl3's Cl bonded to In", "eV": {"r²SCAN": -4.72, "RPBE": -4.76, "PBEsol": -4.62}, "initial-state_part_in_r²SCAN_eV": -2.6, "final-state_part_in_r²SCAN_eV": -2.12}], "in_r²SCAN": {"bader_charge_without_and_with_the_hole_e": [-0.72, -0.04], "species'_gain_of_bader_electrons_with_the_hole": 0.36, "range_of_the_like_atoms'_initial-state_shifts_from_this_one_eV": [0.0, 0.06], "correction_for_the_hole's_images_already_included_eV": -0.07}}, {"line": "Ti 2p3/2", "atom": "Ti3", "which_is": "surface Ti bonded to 5 N, and to Cl of the species", "atoms_like_it_with_itself": 3, "bond_lengths_ang": {"N": [2.11, 2.12, 2.13, 2.13, 2.13], "species Cl": [2.45]}, "height_over_the_clean_face's_outermost_heavy_atom_ang": 0.0, "binding_energy_eV": {"r²SCAN": 455.12, "RPBE": 455.09, "PBEsol": 455.08}, "shifts": [{"from": "the substrate's own line", "eV": {"r²SCAN": 0.4, "RPBE": 0.33, "PBEsol": 0.32}, "initial-state_part_in_r²SCAN_eV": 0.51, "final-state_part_in_r²SCAN_eV": -0.11}], "in_r²SCAN": {"bader_charge_without_and_with_the_hole_e": [1.91, 1.53], "range_of_the_like_atoms'_initial-state_shifts_from_this_one_eV": [-0.06, 0.0], "correction_for_the_hole's_images_already_included_eV": 0.0}}], "agreement_of_the_functionals": {"shifts_whose_sign_they_agree_on": 3, "shifts_whose_sign_they_disagree_on": 0, "their_mean_span": "0.12 eV, or 3% of the shifts' mean size"}, "clean_face's_top_atoms'_binding_energies_in_r²SCAN_eV": ["Ti bonded to 5 N, 0.2 Å deep: 454.80", "Ti bonded to 6 N, 2.2 Å deep: 454.55"], "structure": {"about": "In Å, with z along the outward normal. The atoms with lines are numbered, and the rest of the species and the slab's nearest atoms follow.", "cell_ang": [[10.77, 0.0, 0.0], [0.0, 10.77, 0.0], [0.0, 0.0, 21.0]], "atoms": ["In1 0.00 0.00 0.00", "Cl2 2.03 1.11 -1.61", "Ti3 1.98 0.87 -4.05", "Cl 0.42 -2.12 -1.62", "Cl -2.30 0.24 -1.61", "N -0.09 0.45 -4.10", "N 2.41 -1.21 -4.11", "N 1.97 0.86 -6.18", "N 1.56 2.96 -4.13", "N 4.07 1.28 -4.11", "Ti -2.16 0.04 -4.05", "Ti 0.32 -1.63 -4.06", "Ti 4.46 -0.79 -4.21", "Ti -0.51 2.53 -4.21", "Ti 3.63 3.35 -4.21", "Ti 2.37 -1.19 -6.21", "Ti -0.09 0.43 -6.20", "N 0.74 -3.72 -4.15", "Ti 4.03 1.28 -6.22", "Ti 1.57 2.91 -6.23", "N -2.58 2.13 -4.12", "N 6.52 -0.38 -4.11", "N -1.76 -2.04 -4.11"]}, "run_times": ["the ground state of a slab in VASP, in PBEsol and then RPBE and then r²SCAN (108 atoms): 2,868 s on 16 vCPUs (Intel Xeon).", "a core hole of a slab in VASP, in PBEsol and then RPBE and then r²SCAN, 3 runs (108 atoms): 2,282 to 4,560 s each on 16 vCPUs (Intel Xeon)."]}